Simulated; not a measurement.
{"formula": "Ce2AcUO8", "space_group": "Pmmm", "property": "magnetic ground state among collinear orders", "method": {"name": "r²SCAN+U (U = 1 eV on Ce and 1 eV on uranium)", "program": "dft", "known_error": "On oxides and halides of Ce and uranium we have tested it on only two measured magnets, which are too few to give its error."}, "notes": ["The moments are spins alone, and a site's is that within a sphere whose radius is about 0.4 of its atom's shortest bond.", "The values with spin–orbit coupling rest on a further run, with no atom moved and the spins started along c. All the others leave it out. A small change in an actinide's spin doesn't show that the coupling matters little.", "The moments on uranium are the spins alone, without the orbital moment, which opposes the spin and is usually as large or larger. The real moments on uranium, and their order, may be quite different, or they may vanish.", "In our tests on UO₂, CeO₂ and CeF₃, the gap in r²SCAN+U was about 1 to 3 eV too narrow (against the measured gaps in Chen and Kaltsoyannis, J. Phys. Chem. C 126, 11426, 2022; Lukens et al., Chemical Science, 2023; and Itoh et al., Journal of Luminescence, 2009).", "With spin–orbit coupling a gap in r²SCAN+U is usually too narrow, so it needn't be nearer the real one than the gap without."], "caution": "Some of these results are doubtful; see the notes after them.", "values": {"magnetic_order": "antiferromagnetic", "kind_of_order_is_decided_in_this_method": true, "net_moment_μB_per_formula_unit": 0.0, "site_moments_μB": {"U": [0.88, -0.88]}, "with_spin_orbit": {"sizes_of_spin_moments_μB": {"U": 0.79}}, "without_it_on_the_same_k_points": {"sizes_of_spin_moments_μB": {"U": 0.88}}, "list_of_orders": [{"order": "the ground state's order (spins opposed in all of the U–U pairs at 4.04 Å, all at 5.51 Å and all at 7.61 Å)", "energy_meV_per_magnetic_atom": -10.5}, {"order": "spins opposed in all of the U–U pairs at 4.04 Å, all at 5.51 Å and none at 7.61 Å", "energy_meV_per_magnetic_atom": -10.4}, {"order": "spins opposed in all of the U–U pairs at 4.04 Å, none at 5.51 Å and all at 7.61 Å", "energy_meV_per_magnetic_atom": -10.2}, {"order": "spins opposed in all of the U–U pairs at 4.04 Å, none at 5.51 Å and none at 7.61 Å", "energy_meV_per_magnetic_atom": -10.2}, {"order": "parallel spins", "energy_meV_per_magnetic_atom": 0}]}, "structure": {"cell": {"a": 4.041, "b": 5.512, "c": 7.615}, "sites": [["Ce", "2q", 0, 0, 0.2553], ["Ac", "1f", 0.5, 0.5, 0], ["U", "1h", 0.5, 0.5, 0.5], ["O", "2m", 0, 0.2286, 0], ["O", "2n", 0, 0.2613, 0.5], ["O", "4v", 0.5, 0.2472, 0.2788]], "relaxed_in": "r²SCAN+U (U = 1 eV on Ce and 1 eV on uranium)", "starting_structure": "a calculated one from the Alexandria database"}, "ground_state": {"method": "r²SCAN+U", "program": "dft", "energy_above_hull_meV_per_atom": 49}, "notes_on_the_results": {"notes": ["By their coarse meshes of k-points, the list's energies can be several meV off.", "Spins are opposed in all of the U–U pairs at 4.04 Å and in all at 5.51 Å. The spins form alternating (111) layers, 3.0 Å apart.", "This is the lowest state found from nine collinear starts. The list's distances and energies, per U, are from rougher runs with fewer k-points, on the structure relaxed from parallel spins. With the full k-points, and relaxed only where that promised a gain, this state lies 10.4 meV per U below parallel spins. Relaxing this order promised next to no gain, so its structure is the one to which the parallel start relaxed. The list leaves out further states, from −0.3 up.", "The electrons with a U may settle in several states, and this is the lowest that a search found in this cell."]}}